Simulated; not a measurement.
{"formula": "CsCuCo2Cl6", "space_group": "C2/c", "property": "electric field gradients and quadrupole couplings", "method": {"name": "r²SCAN+U+rVV10 (U = 2.3 eV on Co)", "program": "dft", "known_error": "In our tests on 74 crystals, none a known magnet or with a U, 83 quadrupole couplings lay typically 10% from the measured ones, but small ones can be far off, and in four salts with nearly degenerate d orbitals Fe's Mössbauer splittings were mostly 1.6 to 3 times too large."}, "notes": ["The gradients are for atoms at rest. Vzz is the tensor's principal value of largest size. A coupling is the size of eQVzz/h, for the isotope's tabulated quadrupole moment Q (Stone, IAEA, INDC(NDS)-0833, 2021). A site's number counts its element's sites in the structure's order.", "The gradients are those of the magnetic state, whose order, uneven filling of the orbitals or slight distortion can give a site a gradient or an asymmetry that the structure's symmetry forbids. Where it makes a site's atoms differ, the largest is given. An NQR line leaves out the hyperfine field of that order, which would split it.", "The remaining notes are on the crystal's structure and ground state.", "r²SCAN binds monovalent Cu in halides too weakly against divalent Cu and the metal, by 0.3 to 0.5 eV for each Cu atom in our tests against measurement. So it makes the real CuCl, CuBr and CuI unstable, and halides with less Cu too stable.", "In our tests on five chlorides and bromides, the gap in r²SCAN with a U was up to 1.5 eV too narrow.", "r²SCAN+U+rVV10 can choose the wrong magnetic order, or give one to a crystal that really has none."], "caution": "Some of these results are doubtful; see the notes after them.", "values": {"sites": {"Cs": {"Vzz_1e21_V_per_m2": 0.53, "asymmetry": 0.3, "isotope": "133Cs", "quadrupole_coupling_size_MHz": 0.044, "highest_NQR_line_MHz": 0.009}, "Cu": {"Vzz_1e21_V_per_m2": 3.58, "asymmetry": 0.05, "Vzz_axis": "at 77° to its shortest bond (to Cl)", "isotope": "63Cu", "quadrupole_coupling_size_MHz": 19.1, "highest_NQR_line_MHz": 9.53}, "Co": {"Vzz_1e21_V_per_m2": 2.96, "asymmetry": 0.84, "isotope": "59Co", "quadrupole_coupling_size_MHz": 30.0, "highest_NQR_line_MHz": 5.95}, "Cl1": {"Vzz_1e21_V_per_m2": -8.59, "asymmetry": 0.49, "isotope": "35Cl", "quadrupole_coupling_size_MHz": 17.0, "highest_NQR_line_MHz": 8.82}, "Cl2": {"Vzz_1e21_V_per_m2": 12.2, "asymmetry": 0.28, "isotope": "35Cl", "quadrupole_coupling_size_MHz": 24.1, "highest_NQR_line_MHz": 12.2}, "Cl3": {"Vzz_1e21_V_per_m2": 10.7, "asymmetry": 0.69, "isotope": "35Cl", "quadrupole_coupling_size_MHz": 21.1, "highest_NQR_line_MHz": 11.4}}}, "structure": {"cell": {"a": 9.791, "b": 14.962, "c": 7.149, "beta": 107.86}, "sites": [["Cs", "4e", 0, 0.1774, 0.25], ["Cu", "4e", 0, 0.7042, 0.25], ["Co", "8f", 0.198, 0.4306, 0.1417], ["Cl", "8f", -0.0326, 0.3887, -0.0085], ["Cl", "8f", 0.192, 0.2039, 0.7537], ["Cl", "8f", 0.1937, 0.0184, 0.0848]], "relaxed_in": "r²SCAN+U+rVV10 (U = 2.3 eV on Co)", "starting_structure": "a calculated one from the Alexandria database"}, "ground_state": {"method": "r²SCAN+U+rVV10", "program": "dft", "energy_above_hull_meV_per_atom": 56, "magnetic_order": "antiferromagnetic"}, "notes_on_the_results": {"notes": ["By Löwdin's projections, Cu's d orbitals hold 9.85 electrons, and dxy + dx²−y² − (dxz + dyz)/2 − dz² is −0.02, with z along the axis of Vzz. These counts move charge from anions to cations, so they compare only between sites with like neighbours, and to about 0.03 electron. A positive imbalance makes Vzz more positive, but uneven p orbitals, which aren't counted, often outweigh it.", "Where the asymmetry is near 1, Vzz's sign and axis say little.", "The remaining notes are on the crystal's structure and ground state.", "The crystal's relaxation moved far from the starting structure.", "The electrons with a U may settle in several states, and this is the lowest that a search found in this cell."]}, "run_times": {"this_property": ["r²SCAN+U+rVV10 single point with electric field gradients (20 atoms, 96 k-points, spin-polarised): 1.8 min on 16 vCPUs (Intel Xeon).", "r²SCAN+U+rVV10 single point (20 atoms, 96 k-points, spin-polarised): 2.7 min on 16 vCPUs (Intel Xeon).", "Together these used 72 vCPU-minutes."]}}